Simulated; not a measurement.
{"formula": "Cd2ZnTe2Se", "space_group": "Cmc2_1", "property": "spin–orbit splittings at the band edges", "method": {"name": "r²SCAN with spin–orbit coupling", "program": "dft", "known_error": "In our tests on 11 semiconductors with no atom heavier than tellurium, r²SCAN's split-off energies were typically 5% under the measured ones (in Carrier and Wei, arXiv:cond-mat/0403409), while its gaps are usually too narrow, and its spin splittings have had only one test against measurement (Sakano et al., arXiv:1205.3005)."}, "notes": ["The bands, and so the gap, were made self-consistent with spin–orbit coupling, with no atom moved.", "The remaining notes are on the crystal's structure and ground state.", "The gap in r²SCAN+rVV10 is typically 20 to 30% too narrow, by our tests.", "With spin–orbit coupling a gap in r²SCAN+rVV10 is usually too narrow, so it needn't be nearer the real one than the gap without."], "structure": {"cell": {"a": 13.283, "b": 7.594, "c": 7.158}, "sites": [["Cd", "8b", 0.1564, 0.1779, 0], ["Zn", "4a", 0, 0.3558, 0.4768], ["Te", "8b", 0.1562, 0.1794, 0.6063], ["Se", "4a", 0, 0.3562, 0.1321]], "relaxed_in": "r²SCAN+rVV10", "starting_structure": "a calculated one from the Alexandria database"}, "values": {"r²SCAN_gap_without_the_coupling_eV": 1.36, "r²SCAN_gap_with_the_coupling_eV": 1.16, "valence_top_at": "Γ", "conduction_bottom_at": "Γ", "valence_spin_splitting_meV": 0, "valence_spin_splitting_coefficient_α_eV_Å": 0.06, "conduction_spin_splitting_meV": 0, "conduction_spin_splitting_coefficient_α_eV_Å": "under 0.05"}, "ground_state": {"method": "r²SCAN+rVV10", "program": "dft", "energy_above_hull_meV_per_atom": 30, "magnetic_order": "none"}, "notes_on_the_results": {"notes": ["Without the coupling, the valence edge at Γ has three levels within 178 meV. With it, the second pair of levels there lies 101 meV lower than the first, and the third 757 meV lower. The closest fit to one threefold level has a split-off energy of 694 meV. That doesn't count as a value, since without the coupling another level lies 745 meV lower, and the coupling here may be strong enough to mingle the two.", "Without the coupling, the conduction edge isn't a threefold level that lies clear of the other bands, so it gets no split-off energy.", "Spins at the valence edge: the band's two branches lie within 1 meV of each other. Near Γ they part by 2αk, with a linear coefficient α of 0.06 eV Å along [1 0 0], under 0.05 along [0 1 0], and next to nothing at right angles to both. The spins keep mostly to one axis, along [0 1 0]. Their component along it makes up 93% of their squared length, with each direction of k weighted by its splitting squared. Rashba's pattern makes up 76% of the spins' squared length, with the same weights.", "Spins at the conduction edge: the band's two branches lie within 1 meV of each other. Near Γ they have no splitting that is linear in k, or one with a coefficient under 0.05 eV Å. The fit gives about 0.040, which is too small to be resolved here."]}, "run_times": {"this_property": ["r²SCAN single point, 2 runs (12 atoms): 11 s (36 k-points) and 20 s (120 k-points) on 4 vCPUs (AMD EPYC 9R45).", "r²SCAN single point with band energies, 2 runs (12 atoms, 36 k-points): 37 s (bands at 4 k-points) and 43 s (bands at 51 k-points) on 4 vCPUs (Intel Xeon).", "r²SCAN+SOC single point with band energies (12 atoms, 36 k-points, with a search for the band edges over many further k-points): 74 s on 16 vCPUs (AMD EPYC).", "Together these used 27 vCPU-minutes."]}}